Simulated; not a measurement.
{"formula": "Ag2NiCr2S6", "space_group": "C2/m", "property": "electric field gradients and quadrupole couplings", "method": {"name": "r²SCAN", "program": "our DFT code", "known_error": "In our tests on 74 crystals, none a known magnet or with a U, 83 quadrupole couplings lay typically 10% from the measured ones, but small ones can be far off, and in four salts with nearly degenerate d orbitals Fe's Mössbauer splittings were mostly 1.6 to 3 times too large."}, "notes": ["The gradients are for atoms at rest. Vzz is the tensor's principal value of largest size. A coupling is the size of eQVzz/h, for the isotope's tabulated quadrupole moment Q (Stone, IAEA, INDC(NDS)-0833, 2021). A site's number counts its element's sites in the structure's order.", "The gradient at Ni is less sure than the known error says. In our repeats of gradients over 0.3 × 10²¹ V/m² that passed our other checks, our DFT code's and VASP's sizes differed by over a quarter at 17 of 48 sites of Ni and 12 of 44 of Ir, against 4% of all others.", "The gradients are those of the magnetic state, whose order, uneven filling of the orbitals or slight distortion can give a site a gradient or an asymmetry that the structure's symmetry forbids. Where it makes a site's atoms differ, the largest is given. An NQR line leaves out the hyperfine field of that order, which would split it.", "The remaining notes are on the crystal's structure and ground state.", "r²SCAN can choose the wrong magnetic order, or give one to a crystal that really has none."], "caution": "The crystal's structure or ground state is in some doubt; see the notes after the results.", "values": {"sites": {"Ag": {"Vzz_1e21_V_per_m2": -19.9, "asymmetry": 0.08}, "Ni": {"Vzz_1e21_V_per_m2": 1.64, "asymmetry": 0.13, "isotope": "61Ni", "quadrupole_coupling_size_MHz": 6.41, "highest_NQR_line_MHz": 3.21}, "Cr": {"Vzz_1e21_V_per_m2": 1.99, "asymmetry": 0.19, "isotope": "53Cr", "quadrupole_coupling_size_MHz": 7.22, "highest_NQR_line_MHz": 3.63}, "S1": {"Vzz_1e21_V_per_m2": 9.58, "asymmetry": 0.05, "Vzz_axis": "towards a neighbouring Ni", "isotope": "33S", "quadrupole_coupling_size_MHz": 16.1, "highest_NQR_line_MHz": 8.04}, "S2": {"Vzz_1e21_V_per_m2": 7.49, "asymmetry": 0.55, "Vzz_axis": "towards a neighbouring Ni", "isotope": "33S", "quadrupole_coupling_size_MHz": 12.6, "highest_NQR_line_MHz": 6.59}}}, "structure": {"cell": {"a": 5.995, "b": 10.191, "c": 7.076, "beta": 95.77}, "sites": [["Ag", "4g", 0, 0.1499, 0], ["Ni", "2c", 0, 0, 0.5], ["Cr", "4h", 0, 0.3432, 0.5], ["S", "4i", 0.3356, 0, 0.6894], ["S", "8j", 0.1386, 0.1619, 0.3258]], "relaxed_in": "r²SCAN", "starting_structure": "a calculated one from the Alexandria database"}, "ground_state": {"method": "r²SCAN", "program": "our DFT code", "energy_above_hull_meV_per_atom": 65, "magnetic_order": "antiferromagnetic"}, "notes_on_the_results": {"notes": ["By Löwdin's projections, S1's p orbital along the axis of Vzz holds 1.41 electrons, and the two across it 1.62 each on average; S2's p orbital along the axis of Vzz holds 1.46 electrons, and the two across it 1.61 each on average. These counts move charge from anions to cations, so they compare only between sites with like neighbours, and to about 0.03 electron. In our tests such counts followed large changes of a gradient, but not always those of about 10%.", "The remaining notes are on the crystal's structure and ground state.", "Without a U, the gap in r²SCAN of a compound with moments on an open d shell can be several times too narrow."]}, "run_times": {"this_property": ["Our DFT code, r²SCAN single point with electric field gradients (22 atoms, 96 k-points, spin-polarised): 50 s on 16 vCPUs (AMD EPYC).", "Our DFT code, r²SCAN single point (22 atoms, 96 k-points, spin-polarised): 73 s on 16 vCPUs (Intel Xeon).", "Together these used 33 vCPU-minutes."]}}